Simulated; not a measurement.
{"formula": "Sr5Co2N4", "space_group": "P4/ncc", "property": "orbital make-up of the electronic states", "method": {"name": "r²SCAN, with Löwdin's projections of the states", "program": "our DFT code", "known_error": "In our tests on 61 crystals, our DFT code and VASP agreed within 0.05 eV on a centre and 1 point on a share nine times in ten, but another choice of orbitals often changes a share by 10 to 60% of itself, and typically moves a centre by 0.1 eV, or by 0.3 for an early metal's d and 0.7 for a metal's p."}, "notes": ["Our DFT code projects the states on free atoms' orbitals, made orthogonal by Löwdin's method, and our own script averages over energy, so counts and shares are approximate.", "A shell's centre is the mean energy of the middle 80% of its filled states, over all its element's atoms, and its marks are the means around their 10% and 90% points. Its count includes its share of the bonds, so a formally empty shell has one too.", "What a shell has below the lowest energy that is counted, as in the 2s bands of N, O and F, is left out, so its count can be short.", "Energies are from the valence-band top, and states are counted down to −12 eV. A shell may have gaps between its marks, so its centre is a mean and needn't be a level. Weight in a distant band can pull a mark far out, and the centre too.", "The shares of the highest filled and the lowest empty state are means over any states that are degenerate with them. Those within 0.3 eV can differ, since a flatter band nearby can outweigh that state.", "The rest of the states lies in shells that aren't named, such as most elements' outer s, or in no orbital, as between the atoms. Most metals' empty p shells aren't projected on, so their neighbours' counts and shares take in part of that weight.", "The empty d shell of Sr is projected on for the shares, and not for the counts.", "The d shell of Sr is wide enough to take in part of the neighbours' states, so its weight in the filled states can be too high.", "The remaining notes are on the crystal's structure and ground state.", "r²SCAN can choose the wrong magnetic order, or give one to a crystal that really has none."], "caution": "The crystal's structure or ground state is in some doubt; see the notes after the results.", "structure": {"origin_choice": 2, "cell": {"a": 8.659, "c": 12.354}, "sites": [["Sr", "4c", 0.25, 0.25, 0.1542], ["Sr", "16g", 0.0765, 0.6324, 0.0987], ["Co", "8f", 0.0908, 0.9092, 0.25], ["N", "16g", 0.0479, 0.6415, 0.8873]], "relaxed_in": "r²SCAN", "starting_structure": "a measured one from the Crystallography Open Database"}, "values": {"filled_shells": {"Co 3d": {"electrons_per_atom": 7.6, "centre_eV": -1.72, "lower_mark_eV": -4.0, "upper_mark_eV": -0.1}, "N 2p": {"electrons_per_atom": 4.7, "centre_eV": -2.2, "lower_mark_eV": -4.0, "upper_mark_eV": -0.8}}, "shares_within_0.3_eV_of_the_valence_band_top_percent": {"Co 3d": 82, "Sr 4d": 8, "N 2p": 7, "the rest": 3}, "shares_within_0.3_eV_of_the_conduction_band_bottom_percent": {"Sr 4d": 50, "Co 3d": 16, "N 2p": 11, "the rest": 22}, "shares_of_the_highest_filled_state_percent": {"Co 3d": 86, "Sr 4d": 6, "N 2p": 6, "the rest": 3}, "shares_of_the_lowest_empty_state_percent": {"Sr 4d": 46, "Co 3d": 21, "N 2p": 7, "the rest": 25}}, "ground_state": {"method": "r²SCAN", "program": "our DFT code", "energy_above_hull_meV_per_atom": 0, "magnetic_order": "antiferromagnetic"}, "notes_on_the_results": {"notes": ["The remaining notes are on the crystal's structure and ground state.", "Without a U, the gap in r²SCAN of a compound with moments on an open d shell can be several times too narrow."]}, "run_times": {"this_property": ["Our DFT code, r²SCAN single point with density of states, 2 runs (44 atoms, 48 k-points, 245-point k-mesh for the density of states, spin-polarised): 7.2 to 8.9 min each on 16 vCPUs (AMD EPYC).", "Of these, the runs added for the analysis of the shells (methods run: r²SCAN) used 2.4 vCPU-hours.", "Of these, the runs added for the analysis of the band edges (methods run: r²SCAN) used 1.9 vCPU-hours.", "A calculation may also rest on runs that weren't added for it."]}}